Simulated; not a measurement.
{"property": "formation energy and charge levels of a defect in a 2D semiconductor or insulator", "host": "monolayer h-BN (honeycomb)", "formula": "BN", "defect": "Co on a site of B", "symbol": "Co_B", "series": ["Atoms on a site of B, in monolayer h-BN, with what is put in changing", "Monolayers with Co on the site of a cation, with the host changing"], "method": "Plane-wave PAW DFT in our DFT code, on a free-standing monolayer that repeats only in its plane, with no symmetry and no vibrations. r²SCAN+rVV10 made 73 rough relaxations in a cell of 50 sites at one k-point, from different sites, remade bonds, random moves and net spins, and from the lowest neutral shapes among 120 relaxations in the learned potential PET-MAD and in another. r²SCAN+rVV10 relaxed the lowest few at each charge in the main cell of 162 sites at Γ, and HSE06, which has no dispersion here, relaxed the lowest few of those, and each charge's shape at the next. r²SCAN+rVV10 also tried HSE06's lowest. rev-vdW-DF2 relaxed only r²SCAN+rVV10's lowest, or failing that HSE06's. Each of these three functionals has its own lattice, which is held. Forces were brought under 0.025 eV/Å. The charges from −2 to +2 were tried. The screened hybrid is a single point on HSE06's structure. It is r²SCAN with a share of exact exchange that follows the sheet's calculated screening, from 18% at short range to 100% at long range. Spin–orbit coupling is only in the values that name it, which are single points with any moment along the normal. Each listed charge's lowest state in the main cell was tested by our DFT code's search for lower electronic states. A charged cell is corrected to a lone defect by our own form of the dielectric-slab correction (after Komsa and others, Phys. Rev. X 4, 031044), with r²SCAN+rVV10's static polarisabilities and the far atoms' potentials.", "lab_check_and_known_error": "This kind missed its lab check for levels, sites and ionisation energies, and passed it for the type of doping. The levels were measured by tunnelling in Mo and W dichalcogenides on substrates, while these sheets are free, and are themselves uncertain by 0.1 to 0.35 eV. With spin–orbit shifts added, HSE06's one-electron levels missed 21 measured depths by 0.30 eV on average (14% of the gap, against a mark of 10%), mostly by being shallower, and ordered 87% of clearly different pairs rightly. Its charge transition levels missed 12 by 0.29 eV (15%), the screened hybrid's by 0.27 (14%), and both ordered only 55% rightly. HSE06 had the measured type of doping in 24 of 26 cases, and the site, shape or spin in 10 of 14, some of them measured on thicker crystals, and two hosts' ionisation energies missed by 3% on average. Before doubtful measurements were set aside those were 25 of 29, 10 of 15 and, for three hosts, 6%. No formation energy was checked against a measurement. In r²SCAN+rVV10, and mostly in Mo and W dichalcogenides, a cell about twice as large moved formation energies and levels by 0.02 eV on average (under 1% of the mean energy or gap), though a shallow carrier's can move by 0.2. In that functional VASP repeated 49 formation energies to 0.02 eV on average (0.7% of their mean size), and 99 levels to under 0.01 eV (0.3% of the gap). In 59 cases from across this kind, a search with three times the starts found an HSE06 state that was over 0.1 eV lower (4% of a typical gap) at 10 of 195 charges, by up to 0.85 eV, though at none in a Mo or W dichalcogenide.", "definitions": "A defect counts as named while its guests stay near their sites and no other atom leaves its own by most of a bond. Other defects of the same atoms, such as swaps, weren't searched in full. Charge transition levels are thermodynamic, between the lowest shapes and spins found at each charge, and include the weakly screened energy of charging a sheet in vacuum. Of the band gaps, only the screened hybrid's and G₀W₀'s have that energy too, so a level just beyond another method's edge (a negative depth) can be inside a free sheet's gap. The screened hybrid's depths can be a few tenths of an eV too large, as its gap is mostly wider than G₀W₀'s and lacks spin–orbit coupling. A substrate or a dielectric would narrow the gap, and make donors and acceptors shallower. A carrier spreads over the cell if its mean weight on the outer half of the atoms is over 60% of that on all. A charge that is only such a carrier isn't counted, and a method that doesn't hold a charge has no value for its levels. A defect that is positive at mid-gap acts as a donor, and one that is negative as an acceptor, while a neutral one may still be a deep trap. There two charges are given where a level lies within 0.1 eV, and a neutral defect's spread carrier counts as given up. The screening length is 2π times the in-plane polarisability. One-electron levels are Kohn–Sham eigenvalues above that method's valence band, aligned by the far atoms with no charge correction. They're among the ten bands on either side of the last filled one, less those that spread over the cell. Without spin or spin–orbit coupling each holds two electrons. HSE06's solid reservoirs have r²SCAN+rVV10's cells, which are scaled to its own minimum unless they hold layers, chains or molecules. In a limit that is rich in one of the host's elements, the monolayer sets the other's, and no further compound is considered. A method in which the monolayer is unstable against its elements has no such limits. Heights count from the bent sheet, and nearest atoms are in Å from the defect's middle, with z along the normal. Moments are Hirshfeld's. A small v is a vacancy.", "notes": ["The bottom of this sheet's conduction band is a weakly bound state near the vacuum level, so depths from it are less sure.", "The functionals differ over magnetic metals, and HSE06 suits them least, so formation energies from metallic Co are less sure, though the levels don't rest on that. In HSE06, r²SCAN+rVV10 and rev-vdW-DF2 that metal has 2.0, 1.7 and 1.6 μB, and a cohesion of 3.2, 4.9 and 5.2 eV an atom.", "Co_B(+1) has opposed moments in HSE06, which favours them, so it may be a broken-symmetry stand-in for the true spin state. Its largest moment is 1.7 μB there, and 0.3 in r²SCAN+rVV10.", "Co_B(+1) bends or strains the whole cell, so its energy depends on the cell's size.", "Co_B(-1) bends or strains the whole cell, so its energy depends on the cell's size.", "At the charge +2, HSE06 didn't hold a further hole at the defect.", "At the charge -2, HSE06 didn't hold a further electron at the defect."], "host_values": {"lattice_constants_Å": {"HSE06": [2.495], "r²SCAN+rVV10": [2.499], "rev-vdW-DF2": [2.509]}, "bonds_in_HSE06_Å": {"B–N": [1.44]}, "band_gap_eV": {"HSE06": 5.67, "screened hybrid": 7.72, "r²SCAN+rVV10": 5.21, "rev-vdW-DF2": 4.36, "r²SCAN+rVV10 with spin–orbit coupling": 5.21, "G₀W₀ from r²SCAN, on HSE06's structure": 7.34}, "valence_band_from_the_vacuum_eV": {"HSE06": -6.57, "screened hybrid": -7.85, "r²SCAN+rVV10": -6.04, "rev-vdW-DF2": -5.97, "r²SCAN+rVV10 with spin–orbit coupling": -6.04}, "static_screening_length_in_r²SCAN+rVV10_Å": 8.6, "formation_energy_eV_per_formula_unit": {"HSE06": -2.67, "r²SCAN+rVV10": -2.69, "rev-vdW-DF2": -2.55}}, "formation_energy_when_neutral_eV": {"caution": "Some of these results are doubtful; see the notes after them.", "from hcp Co and α-B": {"HSE06": 6.1, "r²SCAN+rVV10": 6.38, "rev-vdW-DF2": 6.23}, "on the two limits": "They are lower bounds, since a guest's own compounds with the host's elements may form first, which can raise them by several eV.", "B-rich, with Co from hcp Co": {"HSE06": 6.1, "r²SCAN+rVV10": 6.38, "rev-vdW-DF2": 6.23}, "N-rich, with Co from hcp Co": {"HSE06": 3.43, "r²SCAN+rVV10": 3.7, "rev-vdW-DF2": 3.68}, "notes_on_the_results": {"caution": ["The defect bends or strains the whole cell, so its energies depend on the cell's size, and a substrate would change them."]}}, "charge_with_the_Fermi_level_at_mid_gap": {"HSE06": "0", "screened hybrid": "0", "r²SCAN+rVV10": "0", "rev-vdW-DF2": "0"}, "charges_stable_within_the_gap": {"HSE06": [0, -1], "screened hybrid": [1, 0, -1]}, "charge_transition_levels": [{"transition": "(+1/0)", "from_the_vacuum_eV": {"HSE06": -6.98, "screened hybrid": -7.01, "r²SCAN+rVV10": -6.45, "rev-vdW-DF2": -6.38, "r²SCAN+rVV10 with spin–orbit coupling": -6.45}, "above_the_valence_band_eV": {"HSE06": -0.41, "screened hybrid": 0.84, "r²SCAN+rVV10": -0.41, "rev-vdW-DF2": -0.4, "r²SCAN+rVV10 with spin–orbit coupling": -0.41}, "below_the_conduction_band_eV": {"HSE06": 6.08, "screened hybrid": 6.88, "r²SCAN+rVV10": 5.62, "rev-vdW-DF2": 4.77, "r²SCAN+rVV10 with spin–orbit coupling": 5.61}}, {"transition": "(0/-1)", "from_the_vacuum_eV": {"HSE06": -3.42, "screened hybrid": -3.62, "r²SCAN+rVV10": -2.83, "rev-vdW-DF2": -2.5, "r²SCAN+rVV10 with spin–orbit coupling": -2.83}, "above_the_valence_band_eV": {"HSE06": 3.15, "screened hybrid": 4.23, "r²SCAN+rVV10": 3.21, "rev-vdW-DF2": 3.47, "r²SCAN+rVV10 with spin–orbit coupling": 3.22}, "below_the_conduction_band_eV": {"HSE06": 2.52, "screened hybrid": 3.49, "r²SCAN+rVV10": 1.99, "rev-vdW-DF2": 0.89, "r²SCAN+rVV10 with spin–orbit coupling": 1.99}}], "agreement_of_the_methods": "HSE06, r²SCAN+rVV10 and rev-vdW-DF2 agree on the sign of the formation energy from the elements, and span 0.28 eV, or 4% of the largest. HSE06, screened hybrid, r²SCAN+rVV10 and rev-vdW-DF2 agree on its charge at mid-gap. From the vacuum, the 4 functionals' (+1/0) levels span 0.63 eV, or 11% of HSE06's gap. From the vacuum, the 4 functionals' (0/-1) levels span 1.12 eV, or 20% of HSE06's gap.", "states": [{"charge": 1, "method": "HSE06", "net_spin_μB": 1, "structure": "One Co lies 0.97 Å along the normal from a site of B, with 3 N at 1.77 Å. The sheet bends by 0.7 Å across the cell.", "largest_moments_μB": ["Co 1.72", "N -0.19", "N -0.18", "N -0.18"], "Bader_charges_e": ["Co +1.28"], "one_electron_levels_in_the_gap_eV": {"HSE06": ["0.87 (×2): up, empty, 59% on N, 30% on Co, 11% on B", "3.88: up, empty, 65% on Co, 23% on N, 11% on B", "5.58: up, empty, 76% on B, 24% on N", "1.45: down, empty, 85% on Co, 12% on N", "2.38 (×2): down, empty, 69% on Co, 25% on N, 6% on B", "4.47: down, empty, 56% on Co, 27% on N, 17% on B", "5.58: down, empty, 76% on B, 23% on N"], "r²SCAN+rVV10 with spin–orbit coupling": ["0.07: empty", "1.44 (×2): empty", "1.51: empty", "1.69: empty", "4.35 (×2): empty", "5.09 (×2): empty"]}, "charge_correction_eV": 0.93, "nearest_atoms": ["Co 0.00 0.00 1.62", "N 1.38 -0.80 0.86", "N -1.38 -0.80 0.86", "N 0.00 1.60 0.87", "B 2.55 0.01 0.54", "B -2.55 0.01 0.54", "B -1.28 2.20 0.54", "B 1.27 -2.21 0.54", "B 1.28 2.21 0.54", "B -1.27 -2.21 0.54", "N 2.50 1.45 0.48", "N -2.50 1.44 0.48", "N 0.00 -2.89 0.48"], "next_states_found": [{"higher_by_eV": {"HSE06": 0.3}, "net_spin_μB": 3, "structure": "One Co lies 0.97 Å along the normal from a site of B, with 3 N at 1.77 (×2) and 1.82 Å. The sheet bends by 0.8 Å across the cell. Its moments are opposed (a broken-symmetry state), so this isn't a true gap between multiplets."}, {"higher_by_eV": {"HSE06": 0.35}, "net_spin_μB": 5, "structure": "One Co lies 0.99 Å along the normal from a site of B, with 3 N at 1.79 Å. The sheet bends by 0.7 Å across the cell."}]}, {"charge": 0, "method": "HSE06", "net_spin_μB": 0, "structure": "One Co lies 0.94 Å along the normal from a site of B, with 3 N at 1.75 Å. The sheet bends by 0.7 Å across the cell.", "Bader_charges_e": ["Co +1.13"], "one_electron_levels_in_the_gap_eV": {"HSE06": ["0.09 (×2): filled, 80% on N, 11% on B, 9% on Co", "3.78 (×2): empty, 63% on Co, 29% on N, 7% on B", "5.22: empty, 51% on Co, 28% on N, 21% on B"], "r²SCAN+rVV10 with spin–orbit coupling": ["0.49 (×4): filled", "0.56 (×2): filled", "2.62 (×4): empty", "4.69 (×2): empty"]}, "nearest_atoms": ["Co 0.00 0.00 1.63", "N 0.00 1.58 0.87", "N 1.37 -0.79 0.87", "N -1.37 -0.79 0.88", "B -1.26 2.19 0.60", "B 2.53 -0.01 0.60", "B 1.26 2.19 0.60", "B 1.27 -2.19 0.60", "B -2.53 -0.01 0.60", "B -1.27 -2.19 0.60", "N 2.50 1.44 0.55", "N -2.50 1.44 0.56", "N 0.00 -2.89 0.56"], "next_states_found": [{"higher_by_eV": {"HSE06": 0.25}, "net_spin_μB": 4, "structure": "One Co lies 0.83 Å along the normal from a site of B, with 3 N at 1.78 Å. The sheet bends by 1.0 Å across the cell."}, {"higher_by_eV": {"HSE06": 0.4}, "net_spin_μB": 2, "structure": "One Co lies 0.96 Å along the normal from a site of B, with 3 N at 1.77 and 1.80 (×2) Å. The sheet bends by 0.9 Å across the cell."}]}, {"charge": -1, "method": "HSE06", "net_spin_μB": 3, "structure": "One Co lies 1.05 Å along the normal from a site of B, with 3 N at 1.86 Å. The sheet bends by 1.1 Å across the cell.", "largest_moments_μB": ["Co 2.66", "N 0.08", "N 0.08", "N 0.08"], "Bader_charges_e": ["Co +1.14"], "one_electron_levels_in_the_gap_eV": {"HSE06": ["0.74 (×3): up, filled, 66% on N, 21% on Co, 13% on B", "1.86 (×2): up, filled, 57% on N, 31% on Co, 12% on B", "5.61: up, empty, 46% on Co, 32% on N, 22% on B", "0.25 (×2): down, filled, 73% on N, 17% on Co, 10% on B", "0.52: down, filled, 85% on N, 11% on B", "1.71 (×2): down, filled, 54% on Co, 34% on N, 12% on B"], "r²SCAN+rVV10 with spin–orbit coupling": ["0.01 (×2): filled", "0.22 (×2): filled", "0.43 (×2): filled", "0.50: filled", "0.84: filled", "1.38: filled", "1.43: filled", "2.36 (×2): filled", "2.52 (×2): filled", "4.30: empty"]}, "charge_correction_eV": 0.88, "nearest_atoms": ["Co 0.00 0.00 2.05", "N 0.00 1.71 1.31", "N 1.48 -0.86 1.29", "N -1.48 -0.85 1.29", "B -1.31 -2.19 0.87", "B 1.31 -2.19 0.87", "B 2.55 -0.04 0.89", "B -2.55 -0.04 0.89", "B 1.24 2.23 0.89", "B -1.24 2.23 0.89"], "next_states_found": [{"higher_by_eV": {"HSE06": 0.57}, "net_spin_μB": 1, "structure": "One Co lies 1.02 Å along the normal from a site of B, with 3 N at 1.81 (×2) and 1.86 Å. The sheet bends by 1.0 Å across the cell."}]}], "run_times": ["r²SCAN+rVV10 single point in our DFT code (50 atoms): 9 s on 4 vCPUs (AMD EPYC).", "r²SCAN+rVV10 rough relaxations of the search, up to eight in turn, in our DFT code, 18 runs (50 atoms): 33 to 3,837 s each on 4 vCPUs (AMD EPYC 9755).", "relaxations with a learned potential, and not DFT (50 atoms): 8 s on one shared H100.", "relaxations with the learned potential PET-MAD, and not DFT (50 atoms): 112 s on 16 vCPUs (AMD EPYC).", "r²SCAN+rVV10 single point in our DFT code, 5 runs (162 atoms): 28 to 323 s each on 16 vCPUs (AMD EPYC, AMD EPYC 9755, Intel Xeon Platinum 8375C).", "r²SCAN+rVV10 relaxation in our DFT code, 13 runs (162 atoms): 228 to 6,836 s each on 16 vCPUs (AMD EPYC 9755, Intel Xeon 6975P-C, Intel Xeon Platinum 8488C).", "HSE06 single point in our DFT code (162 atoms): 16 s on one H200.", "HSE06 relaxation in our DFT code, 13 runs (162 atoms): 13 to 222 s each on one H100.", "HSE06 search for a lower electronic state in our DFT code, 3 runs (162 atoms): 54 to 87 s each on one H100.", "r²SCAN+rVV10 search for a lower electronic state in our DFT code, 3 runs (162 atoms): 450 to 3,936 s each on 16 vCPUs (AMD EPYC 9755, Intel Xeon 6975P-C, Intel Xeon Platinum 8375C).", "screened hybrid single point in our DFT code (162 atoms): 33 s on one H200.", "screened hybrid single point with a search for a lower electronic state in our DFT code, 3 runs (162 atoms): 46 to 145 s each on one H100.", "rev-vdW-DF2 single point in our DFT code (162 atoms): 27 s on 16 vCPUs (AMD EPYC).", "rev-vdW-DF2 relaxation with a search for a lower electronic state in our DFT code, 3 runs (162 atoms): 94 to 694 s each on 16 vCPUs (AMD EPYC 9755, Intel Xeon 6975P-C).", "r²SCAN+rVV10 spin–orbit single point in our DFT code (162 atoms): 14 s on one H200.", "r²SCAN+rVV10 spin–orbit single point with a search for a lower electronic state in our DFT code, 3 runs (162 atoms): 16 to 45 s each on one H100."]}